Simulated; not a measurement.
{"formula": "Sr5Rh2Ag2", "space_group": "Cmce", "property": "Bader charges", "method": {"name": "r²SCAN, with Bader's analysis of the density", "program": "our DFT code", "known_error": "In our tests on over 100 crystals, our DFT code's and VASP's mean charges of an element differed by 0.01 e in the median, and by about 0.3 e at most, in perchlorates, where our DFT code's match a calculation with all the electrons."}, "notes": ["Sites are numbered by element in the order of the structure's list, and are given only where an element's atoms differ by 0.05 e or more.", "A Bader charge is not an oxidation state: in a salt it's usually smaller, and in an alloy it also counts how the atoms share the space.", "Our own script averages the atoms' charges, and gives any maximum of the density on a bond between two like atoms of a non-metal or metalloid to those atoms.", "Electrons between the atoms, as in an electride, count as an atom's unless the density has a maximum there."], "values": {"mean_charges_e": {"Sr": 1.24, "Rh": -1.83, "Ag": -1.26}, "charges_of_unlike_sites_e": {"Sr1": 1.17, "Sr2": 1.25}, "mean_basin_volumes_Å3": {"Sr": 21.9, "Rh": 37.6, "Ag": 43.7}}, "structure": {"cell": {"a": 16.379, "b": 8.175, "c": 8.121}, "sites": [["Sr", "4a", 0, 0, 0], ["Sr", "16g", 0.1268, 0.1736, 0.3291], ["Rh", "8f", 0, 0.1144, 0.6122], ["Ag", "8d", 0.2109, 0, 0]], "relaxed_in": "r²SCAN", "starting_structure": "a calculated one from the Alexandria database"}, "ground_state": {"method": "r²SCAN", "program": "our DFT code", "energy_above_hull_meV_per_atom": 59, "magnetic_order": "none"}, "run_times": {"this_property": ["Our DFT code, r²SCAN single point with Bader charges (18 atoms, 162 k-points): 31 s on 16 vCPUs (Intel Xeon)."]}}